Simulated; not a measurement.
{"formula": "MgFeGa4O8", "space_group": "Cm", "property": "magnetic ordering temperature, exchange couplings and magnons", "method": {"name": "r²SCAN+U (U = 2.5 eV on Fe) fit to collinear orders' energies, with a classical Monte Carlo", "program": "The DFT code and UppASD 6.0.2", "known_error": "On oxides and fluorides with a U it was mostly too low, and came within a quarter of the measured ordering temperature for 7 of 9 in our first test but only 1 of 11 in a second, where it gave 0.1 to 2 times the measured one, and it was far too high for a ferromagnetic iodide."}, "notes": ["These values belong to the calculated collinear order, which may well not be the real one, and another order would have others.", "The couplings are from the energies of collinear orders, with the relaxed crystal held. 14 runs were made, in cells of up to 56 atoms. The k-meshes have 32 to 64 points.", "The model leaves out anisotropy, which can hold a collinear order against a small gain.", "The Curie–Weiss temperature is much rougher than an ordering temperature, and can have the wrong sign where couplings compete.", "A coupling's neighbours are the number of such pairs that an atom of its first site has, on average.", "With the same couplings, quantum spins S would have mean-field and Curie–Weiss temperatures (S + 1)/S times as large as these classical ones.", "With a U the couplings and magnons may still be too strong. Classical spins order too low, which can hide that in the temperature.", "The remaining notes are on the crystal's structure and ground state.", "In our tests on oxides, the gap in r²SCAN with a U missed measured ones by 0.5 eV on average, and was about as often too wide as too narrow.", "r²SCAN+U can choose the wrong magnetic order, or give one to a crystal that really has none.", "With a U, an order of the d orbitals can distort a crystal far more than it really does."], "caution": "Some of these results are doubtful; see the notes after them.", "values": {"neel_temperature_K": null, "mean_field_temperature_K": null, "curie_weiss_temperature_K": -25, "model_keeps_the_order": false, "magnon_bandwidth_meV": null, "mean_spins_with_what_they_induce_μB": {"Fe": 4.0}, "chief_couplings": [{"pair": "Fe–Fe", "distance_Å": 5.89, "neighbours": 2, "spins": "opposed", "J_meV": -0.85}, {"pair": "Fe–Fe", "distance_Å": 5.91, "neighbours": 4, "spins": "opposed", "J_meV": -0.71}, {"pair": "Fe–Fe", "distance_Å": 5.91, "neighbours": 2, "spins": "parallel", "J_meV": -0.36}, {"pair": "Fe–Fe", "distance_Å": 5.91, "neighbours": 4, "spins": "parallel", "J_meV": -0.27}, {"pair": "Fe–Fe", "distance_Å": 8.34, "neighbours": 4, "spins": "opposed", "J_meV": -0.01}]}, "structure": {"cell": {"a": 10.239, "b": 5.908, "c": 5.887, "beta": 124.94}, "sites": [["Mg", "2a", 0, 0, 0], ["Fe", "2a", 0.377, 0, 0.1314], ["Ga", "2a", 0.3757, 0, 0.6394], ["Ga", "2a", 0.7585, 0, 0.2763], ["Ga", "4b", 0.1313, 0.2439, 0.6383], ["O", "2a", 0.1277, 0, 0.8536], ["O", "2a", 0.1382, 0, 0.4096], ["O", "2a", 0.6228, 0, 0.8728], ["O", "2a", 0.6301, 0, 0.4102], ["O", "4b", 0.3627, 0.2349, 0.8576], ["O", "4b", 0.3898, 0.2407, 0.407]], "relaxed_in": "r²SCAN+U (U = 2.5 eV on Fe)", "starting_structure": "a calculated one from the Alexandria database"}, "ground_state": {"method": "r²SCAN+U", "program": "dft", "energy_above_hull_meV_per_atom": 46, "magnetic_order": "antiferromagnetic"}, "notes_on_the_results": {"notes": ["They are fitted to E = −Σ J e·e over pairs of unit vectors, so a positive J favours parallel spins. There are 5 couplings, out to 8.3 Å, which take in those of longer bonds. The fit misses the energies by 0.00 meV per spin, where those energies span 4.6 meV per spin.", "All of one atom's couplings add up to: Fe +2.78 meV. In such a sum each counts as positive where it favours this order. In the model, parallel spins lie 4.6 meV per spin above this order, with the structure held.", "Cooled in UppASD, the model ends in a spiral or canted state, 0.09 meV per spin below this order. That gain is 6.2% of the cooled state's energy. In that state the Fe–Fe pairs at 5.91 Å that are parallel in this order have a mean cosine of +0.34, and the Fe–Fe pairs at 5.91 Å that are opposed in this order have a mean cosine of −0.62.", "In a classical Monte Carlo (UppASD) the cooled state orders at 5.3 K, against 11 K in mean field. Since that state isn't the collinear order that was calculated, neither of its temperatures is given as a value.", "The remaining notes are on the crystal's structure and ground state.", "The crystal's structure is within 0.1 Å of space group R3m.", "The crystal's relaxation began in space group R3m with 14 atoms in the primitive cell, and didn't keep that symmetry."]}, "run_times": {"this_property": ["r²SCAN+U single point, 14 runs (spin-polarised): from 17 s (28 atoms, 64 k-points) to 82 s (56 atoms, 36 k-points) on 16 vCPUs (AMD EPYC), summing to 10 min.", "UppASD, classical Heisenberg Monte Carlo temperature scan with the model's ground state (2 spins and 16 couplings per cell, supercells of some thousands of spins): 25 s on 16 vCPUs (AMD EPYC).", "Together these used 2.9 vCPU-hours."]}}